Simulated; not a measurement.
{"formula": "Sc2Pt2Si", "space_group": "C2/c", "property": "Bader charges", "method": {"name": "r²SCAN, with Bader's analysis of the density", "program": "our DFT code", "known_error": "In our tests on over 100 crystals, our DFT code's and VASP's mean charges of an element differed by 0.01 e in the median, and by about 0.3 e at most, in perchlorates, where our DFT code's match a calculation with all the electrons."}, "notes": ["A Bader charge is not an oxidation state: in a salt it's usually smaller, and in an alloy it also counts how the atoms share the space.", "Our own script averages the atoms' charges, and gives any maximum of the density on a bond between two like atoms of a non-metal or metalloid to those atoms.", "Electrons between the atoms, as in an electride, count as an atom's unless the density has a maximum there.", "The values leave out spin–orbit coupling."], "values": {"mean_charges_e": {"Sc": 1.65, "Pt": -1.59, "Si": -0.12}, "mean_basin_volumes_Å3": {"Sc": 10.8, "Pt": 23.9, "Si": 17.4}}, "structure": {"cell": {"a": 9.393, "b": 5.536, "c": 6.991, "beta": 107.33}, "sites": [["Sc", "8f", 0.1556, 0.1147, 0.1522], ["Pt", "8f", 0.1246, 0.3808, 0.4821], ["Si", "4e", 0, 0.7043, 0.25]], "relaxed_in": "r²SCAN", "starting_structure": "a calculated one from the Alexandria database"}, "ground_state": {"method": "r²SCAN", "program": "our DFT code", "energy_above_hull_meV_per_atom": 90, "magnetic_order": "none"}, "run_times": {"this_property": ["Our DFT code, r²SCAN single point with Bader charges (10 atoms, 567 k-points): 16 s on 16 vCPUs (AMD EPYC)."]}}